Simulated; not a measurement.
{"formula": "ScZn2", "space_group": "Imma", "property": "optical response and colour of a metal", "method": {"name": "r²SCAN", "program": "dft", "known_error": "In our tests on 21 metals, its reflectance near 633 nm missed the measured one by 4 percentage points in the median, but by 19 to 28 in copper, TiN and AuAl₂, and in an earlier test by 38 in VN."}, "notes": ["The spectrum is that of independent particles, without local fields or spin–orbit coupling. The free electrons' damping isn't calculated, but taken as 0.1 eV. The transitions between bands are smeared by 0.1 eV, and their lifetimes, which would smooth peaks and dips, are left out.", "A reflectance is a flat surface's at normal incidence, and the colour is that of its mirror reflection in daylight. They and ε are means over polarisations. The film is free-standing and has that mean ε, and the sunlight is AM1.5G. The sphere is far smaller than the wavelength, and a value for a range is a mean over photon energy.", "The lowest plasmon is taken as the first energy at which ε₁ rises through zero with an ε₂ under 2, or under 5 if that zero is sharp. The strongest peak of energy loss can lie far higher. Over 8 eV ε₁ often grazes zero, so the plasmon can be many eV wide, and another zero could have counted. Its energy hasn't been tested against measurement."], "structure": {"cell": {"a": 4.286, "b": 6.484, "c": 7.392}, "sites": [["Sc", "4e", 0, 0.25, 0.0182], ["Zn", "8h", 0, 0.0298, 0.6662]], "relaxed_in": "r²SCAN", "starting_structure": "a calculated one from the Open Quantum Materials Database"}, "values": {"unscreened_plasma_energy_of_free_electrons_eV": 4.61, "least_unscreened_plasma_energy_over_polarisations_eV": 4.11, "polarisation_of_plasmon_and_onset": "along b", "lowest_plasmon_eV": 13.82, "interband_onset_eV": null, "reflectance_percent": {"450 nm": 40, "550 nm": 47, "633 nm": 58, "650 nm": 59}, "permittivity_at_633_nm": {"ε1": -6.5, "ε2": 12}, "interband_ε2": {"0.5 eV": 62, "0.75 eV": 56, "1 eV": 34, "1.25 eV": 23, "1.5 eV": 17, "2 eV": 11, "3 eV": 9.2, "5 eV": 13}, "plasmonic_quality_−ε1/ε2_at_633_nm": 0.55, "colour_CIELAB": {"L*": 75, "a*": 5, "b*": 9, "C*": 10}, "sunlight_absorbed_by_an_opaque_piece_percent": 40, "daylight_through_a_10_nm_film_percent": 41, "width_of_hyperbolic_range_eV": 0.0, "absorption_of_a_small_sphere_in_water_um2_per_um3": {"400 to 700 nm": 24, "700 to 1350 nm": 6.1}, "mean_interband_ε2_from_800_to_2500_nm": 38}, "ground_state": {"method": "r²SCAN", "program": "dft", "energy_above_hull_meV_per_atom": 0, "magnetic_order": "none"}, "notes_on_the_results": {"notes": ["The free electrons' plasma energy is 4.61 eV (4.7 along a, 4.9 along b and 4.1 along c). The plasmon is given for light polarised along b, where the crystal conducts best. That polarisation's ε₁ first rises through zero at 3.27 eV, but with an ε₂ of 6.2 that is too damped to count as a plasmon. The lowest zero that is sharp, or has little loss, is the plasmon at 13.82 eV.", "Up to 8 eV, the mean ε₂ of the transitions between bands has local peaks of 68 at 0.6 eV and 13 at 5.0 eV. For light polarised along b, the ε₂ of the transitions between bands is already over 1 at 0.3 eV, the lowest energy that is looked at, so no onset is given. A clear window, in which it stays under 1 just above the plasmon, is looked for only where the plasmon lies under 5 eV.", "At 633 nm, by axis, ε is −3.8 + 10i along a, −11 + 16i along b and −4.9 + 9.4i along c. Depending on the polarisation, it reflects 52% along a, 66% along b and 55% along c, a contrast of 14 points.", "Between 0.5 and 5 eV, a small sphere of it in water absorbs with its most prominent peak at 3.20 eV, where its cross-section for each volume is 35 μm² per μm³ and ε is −0.57 + 6.4i for the polarisation that absorbs most. The sphere's plasmon needs ε₁ near −3.5 and a small ε₂.", "From 2.28 eV to 3.27 eV, ε₁ is negative for one polarisation and positive for another, and that is the widest of several such stretches. But to count as hyperbolic it has to be larger in size than ε₂ in both, and no such range is 0.05 eV wide. Within that stretch it comes nearest at 2.64 eV, where ε is 3.3 + 9.3i along a, −3.1 + 8.1i along b and 1.4 + 9.0i along c."]}, "run_times": {"this_property": ["r²SCAN single point with independent-particle optics (6 atoms, 576 k-points, 288-point k-mesh for the optics, 78 bands, k·p interpolation between the k-points): 96 s on 4 vCPUs (Intel Xeon)."]}}